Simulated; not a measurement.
{"formula": "Ag8Au4Ge", "space_group": "Pm", "property": "orbital make-up of the electronic states", "method": {"name": "r²SCAN, with Löwdin's projections of the states", "program": "our DFT code", "known_error": "In our tests on 61 crystals, our DFT code and VASP agreed within 0.05 eV on a centre and 1 point on a share nine times in ten, but another choice of orbitals often changes a share by 10 to 60% of itself, and typically moves a centre by 0.1 eV, or by 0.3 for an early metal's d and 0.7 for a metal's p."}, "notes": ["Our DFT code projects the states on free atoms' orbitals, made orthogonal by Löwdin's method, and our own script averages over energy, so counts and shares are approximate.", "A shell's centre is the mean energy of the middle 80% of its filled states, over all its element's atoms, and its marks are the means around their 10% and 90% points. Its count includes its share of the bonds, so a formally empty shell has one too.", "Energies are from the Fermi level, and states are counted down to −12 eV, or −17 for Ge 4s and Ge 4p. A shell may have gaps between its marks, so its centre is a mean and needn't be a level. Weight in a distant band can pull a mark far out, and the centre too.", "Densities of states are of both spins, and are converged to about 5%, except beside narrow peaks and in dips. Those at the Fermi level are averaged over about 0.1 eV, so beside a steep edge they take in its tail.", "These states are calculated without spin–orbit coupling, which would split Au 5d."], "caution": "Some of these results are doubtful; see the notes after them.", "values": {"filled_shells": {"Ag 4d": {"electrons_per_atom": 9.9, "centre_eV": -4.74, "lower_mark_eV": -6.2, "upper_mark_eV": -3.2}, "Au 5d": {"electrons_per_atom": 9.8, "centre_eV": -4.37, "lower_mark_eV": -6.2, "upper_mark_eV": -2.8}, "Ge 4s": {"electrons_per_atom": 1.7, "centre_eV": -8.44, "lower_mark_eV": -11.3, "upper_mark_eV": -1.9}, "Ge 4p": {"electrons_per_atom": 3.0, "centre_eV": -3.82, "lower_mark_eV": -7.5, "upper_mark_eV": -0.6}}, "states_at_the_fermi_level_per_eV_per_atom": 0.26, "mean_states_per_eV_per_atom_in_ranges_from_the_fermi_level": {"−1.5 to 0 eV": 0.26, "−0.3 to 0 eV": 0.27, "0 to 0.3 eV": 0.26, "0 to 1.5 eV": 0.26}, "shares_at_the_fermi_level_percent": {"Ge 4p": 14, "Ag 4d": 10, "Au 5d": 8, "Ge 4s": 2, "the rest": 66}, "states_at_the_fermi_level_per_eV_per_atom_of_its_element": {"Ag 4d": 0.041, "Au 5d": 0.069, "Ge 4s": 0.079, "Ge 4p": 0.49}}, "structure": {"cell": {"a": 4.757, "b": 2.863, "c": 16.976, "beta": 97.08}, "sites": [["Ag", "1a", 0, 0, 0], ["Ag", "1a", 0.0982, 0, 0.472], ["Ag", "1a", 0.2213, 0, 0.7715], ["Ag", "1a", 0.6869, 0, 0.6781], ["Ag", "1b", 0.0322, 0.5, 0.3205], ["Ag", "1b", 0.4887, 0.5, 0.2249], ["Ag", "1b", 0.5304, 0.5, 0.0644], ["Ag", "1b", 0.6226, 0.5, 0.5262], ["Au", "1a", 0.5563, 0, 0.3758], ["Au", "1a", 0.9733, 0, 0.1671], ["Au", "1b", 0.1651, 0.5, 0.622], ["Au", "1b", 0.7748, 0.5, 0.835], ["Ge", "1a", 0.4522, 0, 0.9223]], "relaxed_in": "r²SCAN", "starting_structure": "a calculated one from the Alexandria database"}, "ground_state": {"method": "r²SCAN", "program": "our DFT code", "energy_above_hull_meV_per_atom": 73, "magnetic_order": "none"}, "notes_on_the_results": {"notes": ["Within 1.5 eV of the Fermi level the density of states, per eV and atom and averaged over about 0.1 eV, is highest (0.31) at −0.85 eV. Within 1.5 eV of the Fermi level it is lowest (0.23) at the upper end of that range.", "The rest of the states lies in shells that aren't named, such as most elements' outer s, or in no orbital, as between the atoms. At the Fermi level it is so large that the named shells are a poor description. Most metals' empty p shells aren't projected on, so their neighbours' counts and shares take in part of that weight."]}, "run_times": {"this_property": ["Our DFT code, r²SCAN single point with density of states (13 atoms, 288 k-points, 1,288-point k-mesh for the density of states): 4.8 min on 16 vCPUs (Intel Xeon)."]}}